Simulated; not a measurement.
{"material": "amorphous Y₂O₃ on SiGe₃", "family": "amorphous insulators on silicon, germanium and other cubic channels", "design": {"channel": "SiGe3", "host": "Y", "guest": null, "share": 0.1, "nitrogen": 0}, "what": "one periodic stack of partly crystallised Y₂O₃ and SiGe₃(001), with two interfaces", "formula": "Y46Ge64O85Si24", "method": "A stack is periodic, with two abrupt interfaces on SiGe₃(001), and has no native oxide, interlayer, hydrogen or fixed charge. The insulator has just enough extra anions to take the electrons of the faces' cut bonds. The channel is an unstrained, ordered cell of eight atoms, and not a random alloy. The insulator was melted and quenched between the faces by the learned potential PET-MAD, with every mass set to 25 u, under restraints that keep the channel whole, its back bonds free of anions, the anions apart and the film unpolarised. Then r²SCAN relaxed it for up to about eight steps at one k-point, with the channel's inner planes held, and lined up the two sides by the potentials at their atoms. The insulator's edges are medians over 6 cells of the glass alone, which PET-MAD quenched and r²SCAN relaxed. They are from PBE0 with 1/ε∞ of exact exchange, in one snapshot of PET-MAD's zero-point and 300 K vibrations. The channel's edges are HSE06's at r²SCAN's lattice, with the valence edge raised as spin–orbit coupling raises r²SCAN's. The code is our DFT code, but for the channel's lattice and spin–orbit shift and the glass's ε∞, which are VASP's.", "check_against_measurements": {"summary": "This method failed its check, against internal photoemission from one group on 12 channels and photoemission from seven groups on silicon. Between channels, a change in the insulator's conduction edge over the channel's valence edge was 0.68 eV off (root mean square), where 0.5 was allowed and predicting no change gives 0.70. A change of insulator was 0.69 eV off for electrons, against 0.64, and 0.87 for holes, against 0.92. Without silica, both were about twice as far off as predicting no change. Against internal photoemission, the conduction edges of insulators other than silica lay 0.5 eV too low on silicon, on average, and 0.5 eV too high on germanium. Barriers for holes were 0.7 eV too high on average, and Al₂O₃'s and HfO₂'s on silicon 0.9 to 2.3 eV too high. Nine of the alloy channels weren't compared, SiGe among them. The channel's gap, which the barrier for electrons subtracts, is unchecked, as are the density, the permittivity and the bonds.", "properties": {}}, "caveats": ["The potential feels no long-range field, and it sets where the ions near the interface end up, and so the interface's dipole. Melting eight pairs again in r²SCAN moved their mean barriers by up to 0.7 eV, and the standard errors leave that out.", "A stack has a gap if r²SCAN gives it over 0.3 eV at its one k-point. The others are averaged in, and the mean is unsound if they are the majority.", "By our own rule, a cell is partly crystallised if its cations' strongest Bragg peak is over half a perfect crystal's. Glassy ones have 0.15 to 0.4 of it, and some lie between.", "The hybrid's gaps of these glasses can miss those of real films by about 2 eV either way. Silica's is 9.9 eV against a measured 8.9 (Afanas'ev and Stesmans, 2000)."], "this_stack": {"electron_barrier_ev": 2.622, "hole_barrier_ev": 2.024, "r2scan_gap_at_one_k_point_ev": 1.162}, "mean_of_all_stacks": {"electron_barrier_ev": 2.271, "hole_barrier_ev": 2.374, "percent_with_a_gap": 100.0}, "partly_crystallised": true, "strongest_bragg_peak_of_the_cations": 0.534, "mean_atom_of_the_channel_faces": {"bonds_to_insulator_anions": 2.0, "bonds_to_insulator_cations": 0.0, "bonds_along_the_face": 0.0, "share_with_under_four_bonds": 0.0}, "largest_force_left_ev_angstrom": 0.352, "quench_ps": 13.8, "structure_from_learned_potential": {"lattice_angstrom": [[11.229, 0.0, 0.0], [0.0, 11.229, 0.0], [0.0, 0.0, 32.008]], "sites_fractional": [["Ge", 0.9814, 0.9828, 0.4345], ["Ge", 0.2765, 0.2523, 0.4388], ["Ge", 0.0375, 0.5072, 0.4463], ["Ge", 0.235, 0.7362, 0.4342], ["Ge", 0.5318, 0.0186, 0.4384], ["Ge", 0.7376, 0.2382, 0.4354], ["Ge", 0.4701, 0.4791, 0.4399], ["Ge", 0.771, 0.7681, 0.4391], ["Ge", 0.3821, 0.1177, 0.3935], ["Ge", 0.3689, 0.6158, 0.392], ["Ge", 0.8677, 0.1203, 0.3912], ["Ge", 0.8802, 0.6108, 0.4005], ["Si", 0.1342, 0.3715, 0.397], ["Si", 0.124, 0.8753, 0.3923], ["Si", 0.6223, 0.3806, 0.3965], ["Si", 0.634, 0.8762, 0.3936], ["Si", 0.25, 0.9977, 0.3514], ["Si", 0.245, 0.4938, 0.3502], ["Si", 0.7474, 0.9969, 0.3489], ["Si", 0.7494, 0.499, 0.3537], ["Ge", 0.0031, 0.2519, 0.3529], ["Ge", 0.9963, 0.7453, 0.3525], ["Ge", 0.5037, 0.253, 0.3514], ["Ge", 0.5011, 0.7502, 0.3524], ["Ge", 0.1264, 0.1236, 0.307], ["Ge", 0.3736, 0.3764, 0.307], ["Ge", 0.1264, 0.6236, 0.307], ["Ge", 0.3736, 0.8764, 0.307], ["Ge", 0.6264, 0.1236, 0.307], ["Ge", 0.8736, 0.3764, 0.307], ["Ge", 0.6264, 0.6236, 0.307], ["Ge", 0.8736, 0.8764, 0.307], ["Ge", 0.0014, 0.9986, 0.2621], ["Ge", 0.2486, 0.2514, 0.2621], ["Ge", 0.0014, 0.4986, 0.2621], ["Ge", 0.2486, 0.7514, 0.2621], ["Ge", 0.5014, 0.9986, 0.2621], ["Ge", 0.7486, 0.2514, 0.2621], ["Ge", 0.5014, 0.4986, 0.2621], ["Ge", 0.7486, 0.7514, 0.2621], ["Ge", 0.3736, 0.1236, 0.2183], ["Ge", 0.3736, 0.6236, 0.2183], ["Ge", 0.8736, 0.1236, 0.2183], ["Ge", 0.8736, 0.6236, 0.2183], ["Si", 0.1264, 0.3764, 0.2183], ["Si", 0.1264, 0.8764, 0.2183], ["Si", 0.6264, 0.3764, 0.2183], ["Si", 0.6264, 0.8764, 0.2183], ["Si", 0.2486, 0.9986, 0.1754], ["Si", 0.2486, 0.4986, 0.1754], ["Si", 0.7486, 0.9986, 0.1754], ["Si", 0.7486, 0.4986, 0.1754], ["Ge", 0.0014, 0.2514, 0.1754], ["Ge", 0.0014, 0.7514, 0.1754], ["Ge", 0.5014, 0.2514, 0.1754], ["Ge", 0.5014, 0.7514, 0.1754], ["Ge", 0.1264, 0.1236, 0.1316], ["Ge", 0.3736, 0.3764, 0.1316], ["Ge", 0.1264, 0.6236, 0.1316], ["Ge", 0.3736, 0.8764, 0.1316], ["Ge", 0.6264, 0.1236, 0.1316], ["Ge", 0.8736, 0.3764, 0.1316], ["Ge", 0.6264, 0.6236, 0.1316], ["Ge", 0.8736, 0.8764, 0.1316], ["Ge", 0.0027, 0.0014, 0.0829], ["Ge", 0.2474, 0.2567, 0.0856], ["Ge", 0.9967, 0.5084, 0.0853], ["Ge", 0.2465, 0.7556, 0.0872], ["Ge", 0.4971, 0.0065, 0.0888], ["Ge", 0.7574, 0.2444, 0.0852], ["Ge", 0.5012, 0.4991, 0.0854], ["Ge", 0.7495, 0.7546, 0.085], ["Ge", 0.3778, 0.1314, 0.0428], ["Ge", 0.3695, 0.6294, 0.0437], ["Ge", 0.8783, 0.1205, 0.0341], ["Ge", 0.874, 0.6358, 0.0372], ["Si", 0.1338, 0.3949, 0.043], ["Si", 0.1414, 0.8885, 0.0402], ["Si", 0.6375, 0.377, 0.0446], ["Si", 0.6312, 0.8968, 0.0469], ["Si", 0.2827, 0.9976, 0.9953], ["Si", 0.2345, 0.5346, 0.9959], ["Si", 0.7255, 0.0105, 0.9925], ["Si", 0.7647, 0.4828, 0.999], ["Ge", 0.9965, 0.2889, 0.9984], ["Ge", 0.0334, 0.7514, 0.9957], ["Ge", 0.5335, 0.2334, 0.0016], ["Ge", 0.483, 0.7882, 0.0105], ["O", 0.7675, 0.1981, 0.5725], ["Y", 0.3713, 0.0751, 0.8725], ["Y", 0.5574, 0.8047, 0.6114], ["O", 0.7322, 0.2613, 0.7238], ["O", 0.6993, 0.5145, 0.9559], ["O", 0.4696, 0.2205, 0.7359], ["O", 0.918, 0.8489, 0.6044], ["Y", 0.3308, 0.4281, 0.8477], ["O", 0.1369, 0.6349, 0.4614], ["O", 0.3012, 0.2626, 0.8812], ["O", 0.2561, 0.6703, 0.7068], ["O", 0.655, 0.2381, 0.8237], ["O", 0.2663, 0.2621, 0.6148], ["O", 0.6336, 0.445, 0.5527], ["O", 0.4699, 0.4448, 0.6223], ["O", 0.8329, 0.0067, 0.5346], ["Y", 0.8668, 0.8249, 0.8977], ["Y", 0.602, 0.1125, 0.6994], ["O", 0.2062, 0.4787, 0.7963], ["Y", 0.1661, 0.8679, 0.8966], ["O", 0.2505, 0.1701, 0.4847], ["Y", 0.8573, 0.1024, 0.7351], ["Y", 0.3764, 0.0812, 0.6126], ["O", 0.6987, 0.0147, 0.76], ["O", 0.2986, 0.1092, 0.683], ["O", 0.0002, 0.7001, 0.784], ["O", 0.8205, 0.2806, 0.478], ["Y", 0.796, 0.509, 0.579], ["O", 0.0061, 0.4208, 0.8528], ["Y", 0.6073, 0.2967, 0.5979], ["O", 0.2363, 0.0191, 0.567], ["O", 0.0095, 0.6473, 0.6912], ["O", 0.7316, 0.4034, 0.6356], ["O", 0.6384, 0.964, 0.5894], ["Y", 0.107, 0.3387, 0.7538], ["Y", 0.3543, 0.8363, 0.6906], ["O", 0.4918, 0.4564, 0.713], ["O", 0.7694, 0.0454, 0.6738], ["Y", 0.8482, 0.3393, 0.8195], ["O", 0.0279, 0.4539, 0.4961], ["O", 0.4314, 0.689, 0.7871], ["O", 0.4771, 0.1803, 0.5586], ["Y", 0.6463, 0.8354, 0.7334], ["O", 0.5585, 0.0873, 0.8888], ["O", 0.0099, 0.9746, 0.7441], ["O", 0.0034, 0.2333, 0.6983], ["Y", 0.1164, 0.0619, 0.6935], ["O", 0.1547, 0.8797, 0.672], ["O", 0.4541, 0.4465, 0.7997], ["Y", 0.4569, 0.5235, 0.5572], ["O", 0.5393, 0.7364, 0.6782], ["O", 0.0212, 0.8244, 0.9473], ["O", 0.707, 0.6562, 0.6138], ["O", 0.09, 0.8262, 0.5321], ["Y", 0.355, 0.0739, 0.7547], ["O", 0.8953, 0.8606, 0.4564], ["Y", 0.3813, 0.3146, 0.6755], ["O", 0.388, 0.8914, 0.6266], ["O", 0.2565, 0.8921, 0.757], ["Y", 0.5195, 0.5617, 0.9334], ["O", 0.9361, 0.43, 0.7563], ["Y", 0.6341, 0.0726, 0.5339], ["Y", 0.5998, 0.5444, 0.6649], ["Y", 0.6118, 0.2784, 0.8919], ["O", 0.5532, 0.6849, 0.8839], ["O", 0.7204, 0.4798, 0.7965], ["O", 0.6876, 0.7209, 0.7835], ["Y", 0.2683, 0.2773, 0.9454], ["O", 0.4797, 0.7154, 0.5575], ["O", 0.4753, 0.287, 0.9539], ["Y", 0.8376, 0.6173, 0.758], ["O", 0.9947, 0.4386, 0.6359], ["O", 0.4521, 0.009, 0.8126], ["O", 0.7699, 0.5593, 0.6977], ["O", 0.9993, 0.9159, 0.8637], ["Y", 0.8606, 0.3865, 0.6892], ["O", 0.1812, 0.1607, 0.7675], ["Y", 0.8613, 0.7153, 0.6559], ["Y", 0.5925, 0.3472, 0.7657], ["Y", 0.115, 0.6064, 0.5387], ["O", 0.8791, 0.3986, 0.9846], ["O", 0.9257, 0.1715, 0.7972], ["O", 0.7494, 0.9257, 0.9532], ["Y", 0.2072, 0.9698, 0.5053], ["O", 0.0366, 0.052, 0.4798], ["O", 0.2168, 0.9908, 0.8445], ["Y", 0.0739, 0.2627, 0.6237], ["O", 0.1576, 0.6748, 0.6026], ["Y", 0.5821, 0.6054, 0.8223], ["O", 0.378, 0.3617, 0.4601], ["O", 0.3785, 0.888, 0.8903], ["Y", 0.148, 0.5641, 0.6587], ["O", 0.5077, 0.9621, 0.4898], ["O", 0.3067, 0.4788, 0.9563], ["O", 0.4913, 0.5693, 0.4839], ["Y", 0.9239, 0.4521, 0.9124], ["O", 0.2496, 0.0683, 0.9522], ["O", 0.8227, 0.7977, 0.7122], ["Y", 0.8324, 0.0285, 0.6113], ["O", 0.489, 0.9592, 0.7175], ["O", 0.6396, 0.125, 0.9809], ["Y", 0.1244, 0.8744, 0.6037], ["Y", 0.3391, 0.8301, 0.8179], ["O", 0.0703, 0.2574, 0.5566], ["O", 0.6357, 0.1291, 0.4586], ["Y", 0.0641, 0.6029, 0.835], ["Y", 0.9231, 0.1811, 0.5223], ["O", 0.314, 0.8135, 0.474], ["Y", 0.3459, 0.5444, 0.7491], ["O", 0.5464, 0.7357, 0.9645], ["O", 0.7071, 0.7577, 0.4895], ["O", 0.0684, 0.307, 0.9487], ["Y", 0.087, 0.7876, 0.7315], ["O", 0.7899, 0.3432, 0.8878], ["O", 0.5163, 0.1916, 0.6464], ["O", 0.5034, 0.4413, 0.8816], ["O", 0.3819, 0.8951, 0.9852], ["O", 0.0268, 0.0713, 0.6287], ["Y", 0.5647, 0.8687, 0.9106], ["Y", 0.6463, 0.0383, 0.8256], ["Y", 0.2624, 0.2796, 0.5446], ["O", 0.1318, 0.6268, 0.9802], ["O", 0.21, 0.7171, 0.8567], ["O", 0.9224, 0.6297, 0.5492], ["O", 0.927, 0.6374, 0.8874], ["O", 0.2256, 0.4127, 0.7036], ["Y", 0.5063, 0.7623, 0.4954], ["Y", 0.0607, 0.034, 0.8077], ["O", 0.7075, 0.8904, 0.8651], ["Y", 0.8917, 0.8184, 0.5328], ["O", 0.2723, 0.4711, 0.5449]]}, "structure_after_r2scan": {"lattice_angstrom": [[11.229, 0.0, 0.0], [0.0, 11.229, 0.0], [0.0, 0.0, 32.008]], "sites_fractional": [["Ge", 0.9698, 0.9773, 0.435], ["Ge", 0.2714, 0.2479, 0.4392], ["Ge", 0.042, 0.4943, 0.4472], ["Ge", 0.2249, 0.7327, 0.4354], ["Ge", 0.5311, 0.0132, 0.436], ["Ge", 0.7304, 0.2351, 0.4358], ["Ge", 0.4642, 0.4744, 0.4389], ["Ge", 0.7629, 0.7632, 0.4379], ["Ge", 0.3782, 0.1139, 0.3942], ["Ge", 0.3638, 0.6158, 0.3928], ["Ge", 0.8633, 0.1197, 0.3916], ["Ge", 0.876, 0.6039, 0.4026], ["Si", 0.1347, 0.3673, 0.3958], ["Si", 0.1189, 0.8744, 0.3933], ["Si", 0.6183, 0.3773, 0.3965], ["Si", 0.6332, 0.8737, 0.3917], ["Si", 0.2472, 0.9951, 0.3512], ["Si", 0.244, 0.4929, 0.3495], ["Si", 0.7472, 0.9964, 0.3479], ["Si", 0.7476, 0.4967, 0.3534], ["Ge", 0.0009, 0.2496, 0.3522], ["Ge", 0.9928, 0.7415, 0.3532], ["Ge", 0.5001, 0.2499, 0.3514], ["Ge", 0.4982, 0.7479, 0.3518], ["Ge", 0.1264, 0.1236, 0.307], ["Ge", 0.3736, 0.3764, 0.307], ["Ge", 0.1264, 0.6236, 0.307], ["Ge", 0.3736, 0.8764, 0.307], ["Ge", 0.6264, 0.1236, 0.307], ["Ge", 0.8736, 0.3764, 0.307], ["Ge", 0.6264, 0.6236, 0.307], ["Ge", 0.8736, 0.8764, 0.307], ["Ge", 0.0014, 0.9986, 0.2621], ["Ge", 0.2486, 0.2514, 0.2621], ["Ge", 0.0014, 0.4986, 0.2621], ["Ge", 0.2486, 0.7514, 0.2621], ["Ge", 0.5014, 0.9986, 0.2621], ["Ge", 0.7486, 0.2514, 0.2621], ["Ge", 0.5014, 0.4986, 0.2621], ["Ge", 0.7486, 0.7514, 0.2621], ["Ge", 0.3736, 0.1236, 0.2183], ["Ge", 0.3736, 0.6236, 0.2183], ["Ge", 0.8736, 0.1236, 0.2183], ["Ge", 0.8736, 0.6236, 0.2183], ["Si", 0.1264, 0.3764, 0.2183], ["Si", 0.1264, 0.8764, 0.2183], ["Si", 0.6264, 0.3764, 0.2183], ["Si", 0.6264, 0.8764, 0.2183], ["Si", 0.2486, 0.9986, 0.1754], ["Si", 0.2486, 0.4986, 0.1754], ["Si", 0.7486, 0.9986, 0.1754], ["Si", 0.7486, 0.4986, 0.1754], ["Ge", 0.0014, 0.2514, 0.1754], ["Ge", 0.0014, 0.7514, 0.1754], ["Ge", 0.5014, 0.2514, 0.1754], ["Ge", 0.5014, 0.7514, 0.1754], ["Ge", 0.1264, 0.1236, 0.1316], ["Ge", 0.3736, 0.3764, 0.1316], ["Ge", 0.1264, 0.6236, 0.1316], ["Ge", 0.3736, 0.8764, 0.1316], ["Ge", 0.6264, 0.1236, 0.1316], ["Ge", 0.8736, 0.3764, 0.1316], ["Ge", 0.6264, 0.6236, 0.1316], ["Ge", 0.8736, 0.8764, 0.1316], ["Ge", 0.0018, 0.0019, 0.0829], ["Ge", 0.2466, 0.2568, 0.0863], ["Ge", 0.9953, 0.5082, 0.0858], ["Ge", 0.245, 0.7562, 0.0873], ["Ge", 0.4979, 0.0045, 0.0894], ["Ge", 0.7566, 0.2439, 0.0854], ["Ge", 0.5004, 0.499, 0.0863], ["Ge", 0.7498, 0.7532, 0.0858], ["Ge", 0.3759, 0.1293, 0.0441], ["Ge", 0.3677, 0.6271, 0.0446], ["Ge", 0.8741, 0.1187, 0.0336], ["Ge", 0.8707, 0.6323, 0.0372], ["Si", 0.1306, 0.393, 0.0435], ["Si", 0.1384, 0.8871, 0.0394], ["Si", 0.6335, 0.3754, 0.0451], ["Si", 0.6293, 0.8916, 0.0473], ["Si", 0.2852, 0.9949, 0.9961], ["Si", 0.2314, 0.5328, 0.9974], ["Si", 0.7174, 0.0078, 0.9933], ["Si", 0.7609, 0.4794, 0.9995], ["Ge", 0.9924, 0.2869, 0.9994], ["Ge", 0.0279, 0.7468, 0.9968], ["Ge", 0.529, 0.2324, 0.0026], ["Ge", 0.4823, 0.783, 0.011], ["O", 0.738, 0.1753, 0.5718], ["Y", 0.3343, 0.0575, 0.8734], ["Y", 0.5267, 0.7882, 0.6123], ["O", 0.6987, 0.2417, 0.7276], ["O", 0.6973, 0.512, 0.9558], ["O", 0.4333, 0.2056, 0.7359], ["O", 0.8886, 0.8322, 0.6055], ["Y", 0.303, 0.4262, 0.848], ["O", 0.1224, 0.6327, 0.4607], ["O", 0.2925, 0.2559, 0.882], ["O", 0.2175, 0.6574, 0.7081], ["O", 0.612, 0.2248, 0.8228], ["O", 0.2338, 0.2616, 0.6074], ["O", 0.6171, 0.4241, 0.5533], ["O", 0.4459, 0.428, 0.6203], ["O", 0.8168, 0.9893, 0.5345], ["Y", 0.8387, 0.8083, 0.8986], ["Y", 0.5646, 0.0946, 0.6994], ["O", 0.1778, 0.4609, 0.7953], ["Y", 0.1396, 0.8315, 0.8936], ["O", 0.229, 0.1759, 0.4855], ["Y", 0.815, 0.0732, 0.7364], ["Y", 0.3398, 0.0784, 0.6087], ["O", 0.6521, 0.9915, 0.7591], ["O", 0.2501, 0.1187, 0.6808], ["O", 0.9695, 0.6809, 0.7835], ["O", 0.8116, 0.2813, 0.4781], ["Y", 0.7772, 0.4864, 0.5814], ["O", 0.9687, 0.3984, 0.8516], ["Y", 0.5801, 0.2755, 0.5973], ["O", 0.1973, 0.0055, 0.5677], ["O", 0.9697, 0.6423, 0.6925], ["O", 0.7031, 0.38, 0.6365], ["O", 0.6314, 0.9253, 0.5863], ["Y", 0.0793, 0.3242, 0.7521], ["Y", 0.3194, 0.8205, 0.6879], ["O", 0.4577, 0.4403, 0.712], ["O", 0.7365, 0.0441, 0.6726], ["Y", 0.8114, 0.3167, 0.8178], ["O", 0.0558, 0.4307, 0.4964], ["O", 0.4182, 0.6885, 0.7806], ["O", 0.4689, 0.1418, 0.5608], ["Y", 0.5883, 0.8074, 0.7384], ["O", 0.5221, 0.0705, 0.8892], ["O", 0.9725, 0.953, 0.7453], ["O", 0.9704, 0.2173, 0.6999], ["Y", 0.0791, 0.0475, 0.6959], ["O", 0.1255, 0.869, 0.6731], ["O", 0.4241, 0.4447, 0.7994], ["Y", 0.4415, 0.5085, 0.5557], ["O", 0.4951, 0.7131, 0.6778], ["O", 0.0037, 0.8091, 0.9472], ["O", 0.6775, 0.6341, 0.6142], ["O", 0.062, 0.8148, 0.533], ["Y", 0.3185, 0.0614, 0.7552], ["O", 0.8857, 0.8538, 0.4562], ["Y", 0.3482, 0.3042, 0.6731], ["O", 0.3649, 0.8893, 0.626], ["O", 0.2236, 0.8785, 0.7579], ["Y", 0.5098, 0.552, 0.9337], ["O", 0.9068, 0.41, 0.7582], ["Y", 0.6158, 0.0461, 0.534], ["Y", 0.5701, 0.525, 0.6638], ["Y", 0.5723, 0.2654, 0.8894], ["O", 0.5321, 0.6775, 0.8842], ["O", 0.6883, 0.4628, 0.7961], ["O", 0.6675, 0.7065, 0.7879], ["Y", 0.2621, 0.2741, 0.9464], ["O", 0.4604, 0.7006, 0.557], ["O", 0.4692, 0.2894, 0.9557], ["Y", 0.8052, 0.6013, 0.7576], ["O", 0.9621, 0.4236, 0.6388], ["O", 0.4184, 0.9928, 0.8127], ["O", 0.7363, 0.5374, 0.6989], ["O", 0.9725, 0.8855, 0.8628], ["Y", 0.825, 0.3631, 0.6908], ["O", 0.1396, 0.1421, 0.769], ["Y", 0.8211, 0.7046, 0.6569], ["Y", 0.5563, 0.3337, 0.7648], ["Y", 0.0964, 0.6119, 0.5403], ["O", 0.8726, 0.3922, 0.9848], ["O", 0.866, 0.1306, 0.8023], ["O", 0.7398, 0.9223, 0.9544], ["Y", 0.1802, 0.9598, 0.5064], ["O", 0.0172, 0.0477, 0.4811], ["O", 0.1838, 0.9681, 0.8449], ["Y", 0.0491, 0.2484, 0.6279], ["O", 0.1253, 0.6685, 0.6054], ["Y", 0.5565, 0.5913, 0.823], ["O", 0.3711, 0.3594, 0.4598], ["O", 0.3449, 0.8681, 0.8913], ["Y", 0.107, 0.5536, 0.6598], ["O", 0.4989, 0.9483, 0.485], ["O", 0.3011, 0.4763, 0.9575], ["O", 0.485, 0.5606, 0.4838], ["Y", 0.8869, 0.4369, 0.9105], ["O", 0.2518, 0.0705, 0.9543], ["O", 0.7582, 0.7844, 0.7101], ["Y", 0.8049, 0.0134, 0.6116], ["O", 0.4442, 0.9455, 0.7167], ["O", 0.6304, 0.1209, 0.9821], ["Y", 0.0889, 0.8674, 0.6053], ["Y", 0.3138, 0.8158, 0.816], ["O", 0.0155, 0.2604, 0.5616], ["O", 0.6308, 0.1231, 0.4587], ["Y", 0.0327, 0.578, 0.8326], ["Y", 0.8916, 0.1663, 0.5236], ["O", 0.2953, 0.8042, 0.4782], ["Y", 0.3172, 0.5333, 0.7475], ["O", 0.539, 0.7266, 0.9645], ["O", 0.6933, 0.7502, 0.4874], ["O", 0.0626, 0.2955, 0.9499], ["Y", 0.0604, 0.7723, 0.733], ["O", 0.7508, 0.3285, 0.8866], ["O", 0.4805, 0.1781, 0.6467], ["O", 0.478, 0.4388, 0.8808], ["O", 0.3876, 0.896, 0.9852], ["O", 0.9973, 0.0563, 0.63], ["Y", 0.5355, 0.8619, 0.911], ["Y", 0.6184, 0.0266, 0.8253], ["Y", 0.1892, 0.3062, 0.5385], ["O", 0.1338, 0.6295, 0.9816], ["O", 0.1909, 0.6823, 0.8531], ["O", 0.9012, 0.6084, 0.5482], ["O", 0.904, 0.6203, 0.8872], ["O", 0.1925, 0.4031, 0.7019], ["Y", 0.4905, 0.752, 0.4956], ["Y", 0.022, 0.0119, 0.8091], ["O", 0.6822, 0.8849, 0.8675], ["Y", 0.862, 0.8004, 0.5345], ["O", 0.251, 0.4834, 0.5464]]}, "definitions": "The barrier for holes is the channel's valence edge less the insulator's, and that for electrons is the insulator's conduction edge less the channel's. By our own rule, the glass's valence edge passes over one filled level for every 20 anions, which in oxides usually puts it 0.2 to 0.7 eV under the highest, and with nitrogen can put it further. Its conduction edge passes over up to as many empty levels that are spread over fewer than ten atoms.", "run_times": ["r²SCAN and HSE06 on the channel's crystal in our DFT code (8 atoms): 227 s on 16 vCPUs (AMD EPYC).", "melt, quench and vibrations of the glass with PET-MAD, 6 runs (100 atoms): 794 to 1,457 s each on 4 vCPUs (AMD EPYC, Intel Xeon).", "r²SCAN relaxation of the glass in our DFT code, 6 runs (100 atoms): 71 to 793 s each on 16 vCPUs (AMD EPYC, Intel Xeon).", "levels of the glass in our DFT code, once with HSE06 and twice with dielectric-dependent PBE0, 6 runs (100 atoms): 268 to 374 s each on 16 vCPUs (AMD EPYC, Intel Xeon).", "melt and quench of the insulator on the channel with PET-MAD, 10 runs (219 atoms): 1,031 to 1,773 s each on 16 vCPUs (AMD EPYC).", "r²SCAN relaxation of the stack in our DFT code, 10 runs (219 atoms): 198 to 738 s each on 16 vCPUs (AMD EPYC, Intel Xeon)."]}